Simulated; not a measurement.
{"formula": "ZnS", "space_group": "F-43m", "property": "relaxed structure and ground state", "method": {"name": "PBE", "program": "dft", "in_general": "The crystal is relaxed with density functional theory in a plane-wave PAW code, using PBE, a GGA functional, with spin. DFT starts from a learned potential's guess (PET-MAD or PET-OMat) where that lies near the starting structure, and from the starting structure too where the guess goes far. A few collinear magnetic orders are tried wherever a moment survives, and the relaxation keeps the starting symmetry unless such an order lowers it. All this is at 0 K, for perfectly ordered crystals, without zero-point energy, spin–orbit coupling, a Hubbard U or long-range dispersion forces."}, "values": {"volume_Å3_per_atom": 20.16, "density_g_per_cm3": 4.01, "formation_energy_eV_per_atom": -0.823, "band_gap_eV": 2.02, "least_direct_gap_eV": 2.02, "magnetic_order": "none"}, "structure": {"cell": {"a": 5.444}, "sites": [["Zn", "4a", 0, 0, 0], ["S", "4c", 0.25, 0.25, 0.25]], "relaxed_in": "PBE", "starting_structure": "a measured one from the Crystallography Open Database", "before_relaxation": {"space_group": "F-43m", "cell": {"a": 5.409}, "sites": [["Zn", "4a", 0, 0, 0], ["S", "4c", 0.25, 0.25, 0.25]]}}, "measured": ["Measured at an unlisted temperature: a = 5.409 Å (Skinner, American Mineralogist 46, 1399, 1961; COD 9000107). The relaxed volume is 1.9% larger."], "notes_on_the_results": {"notes": ["Relaxed ZnS: space group F-43m, 2 atoms in the primitive cell, 20.16 Å³ per atom, 4.01 g/cm³", "Neighbours: Zn has 4 S at 2.36 Å [ZnS₄ tetrahedron]. S has 4 Zn at 2.36 Å. The shortest Zn–Zn distance is 3.85 Å.", "Formation energy: −0.823 eV per atom, from hcp Zn (space group P6_3/mmc) and orthorhombic S₈ (space group Fddd).", "Magnetism: no moments survive from a start with parallel spins.", "Band gap (PBE): 2.02 eV, direct, at Γ."]}, "run_times": {"this_calculation": ["PBE single point, 2 runs (2 atoms): 3 s (1,024 k-points) and 4 s (6×6×6 k-mesh, spin-polarised) on 4 vCPUs (Intel Xeon).", "PBE relaxation (2 atoms, 6×6×6 k-mesh, 5 steps): 10 s on 4 vCPUs (Intel Xeon).", "PBE single point with band energies, 2 runs (2 atoms, 6×6×6 k-mesh): 1 s (bands at 68 k-points) and 2 s (bands at 2 k-points) on 4 vCPUs.", "Together these used 80 vCPU-seconds."]}}